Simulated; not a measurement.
{"formula": "Zr5Pb3Sb", "space_group": "P6_3/mcm", "property": "surface energy and work function", "of": {"face": "(1 0 -1 0)", "terminations": ["Zr, with Zr at 0.43 Å and Pb at 0.86 Å beneath it as cut", "ZrPbSb, with Zr at 2.14 Å beneath it as cut"]}, "method": {"name": "r²SCAN on a slab", "program": "dft", "known_error": "In our r²SCAN tests, work functions were 0.2 eV too low on average and up to 0.7 (37 faces of 16 crystals), and five elements' mean surface energies within 21% of measurement; compounds' are untested."}, "notes": ["The surface stress is rough: in our test on one face of a metal, it went from 0.8 to 1.9 N/m with the mesh and the thickness.", "The cut breaks 14.8 Zr–Pb (3.09 to 3.15 Å), 7.4 Zr–Sb (2.90 Å) and 7.4 Zr–Zr (3.58 Å) bonds per nm², for the two new faces together.", "The slab's two sides differ, so its energy and stress are their means, and any pair of numbers is in the order of the terminations.", "The slab is bare and stoichiometric. A learned potential (PET-OMat) chose its cut and starting positions, from which r²SCAN relaxed it, with its middle held. A reconstruction may have been missed, and no other thickness was tried.", "The values leave out spin–orbit coupling."], "structure": {"cell": {"a": 8.908, "c": 6.055}, "sites": [["Zr", "4d", "1/3", "2/3", 0], ["Zr", "6g", 0.2775, 0, 0.25], ["Pb", "6g", 0.6117, 0, 0.25], ["Sb", "2b", 0, 0, 0]], "relaxed_in": "r²SCAN", "starting_structure": "a calculated one from the Open Quantum Materials Database", "slab": {"atoms": 36, "thickness_A": 15.4, "surface_cell": {"a": 6.05, "b": 8.91, "gamma": 90.0}}}, "values": {"mean_surface_energy_J_per_m2": 1.26, "work_function_eV": [3.76, 4.29], "mean_tensile_surface_stress_averaged_over_directions_N_per_m": 1.7, "outer_atoms_move_out_from_slab_middle_A": [{"Zr": -0.29}, {"Zr": -0.22, "Pb": -0.1, "Sb": 0.46}]}, "ground_state": {"method": "r²SCAN", "program": "dft", "energy_above_hull_meV_per_atom": 0, "magnetic_order": "none"}, "notes_on_the_results": {"notes": ["Another cut of this face gives 1.27 J/m²."]}, "run_times": {"this_property": ["The learned potential PET-OMat, first guess at the structure, which DFT may not use (18 atoms): 7 s on 4 vCPUs (AMD EPYC).", "The learned potential PET-OMat, screening and relaxations of candidate slabs, 4 runs: from 58 s (at most 112 atoms, 1 face) to 3.1 min (at most 112 atoms, 12 faces) on 16 vCPUs, summing to 7.0 min.", "r²SCAN relaxation in a fixed cell, 5 runs (cell with vacuum): from 23 s (36 atoms, 25 k-points, 5 steps) to 1.9 min (90 atoms, 12 k-points, 6 steps) on 16 vCPUs, summing to 6.3 min.", "r²SCAN single point, 9 runs: from 18 s (18 atoms, 539 k-points) to 8.5 min (90 atoms, 24 k-points, cell with vacuum) on 16 vCPUs, summing to 21 min.", "Together these used 9.0 vCPU-hours.", "These runs were for 5 cuts of its faces together."]}}